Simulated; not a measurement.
{"formula": "BiSbO4", "space_group": "C2/c", "property": "relaxed structure and ground state", "method": {"name": "optB86b-vdW", "program": "VASP 6.6.1", "in_general": "The crystal is relaxed with density functional theory in VASP, a plane-wave PAW code, using optB86b-vdW, a nonlocal van der Waals functional, with spin. DFT starts from a learned potential's guess (PET-MAD or PET-OMat) where that lies near the starting structure, and from the starting structure too where the guess goes far. A few collinear magnetic orders are tried wherever a moment survives, and the relaxation keeps the starting symmetry unless such an order lowers it. All this is at 0 K, for perfectly ordered crystals, without zero-point energy, spin–orbit coupling or a Hubbard U. VASP gives the energies, forces and stresses, and our own optimiser moves the atoms and the cell, with the stress corrected for the finite cutoff.", "caveats": ["Spin–orbit coupling, which is left out, may narrow this gap. In our tests on 266 insulators with bismuth, pooled over methods from PBE and r²SCAN to hybrids and G₀W₀, it took 0.45 eV off the gap in the median, and up to 1.7."]}, "structure": {"cell": {"a": 12.062, "b": 4.965, "c": 5.506, "beta": 106.22}, "sites": [["Bi", "4e", 0, 0.2451, 0.25], ["Sb", "4c", 0.25, 0.25, 0], ["O", "8f", 0.0953, 0.0941, 0.963], ["O", "8f", 0.1844, 0.4482, 0.6685]], "relaxed_in": "optB86b-vdW", "starting_structure": "a measured one from the Crystallography Open Database", "before_relaxation": {"space_group": "C2/c", "cell": {"a": 12.029, "b": 4.878, "c": 5.452, "beta": 105.29}, "sites": [["Bi", "4e", 0, 0.2375, 0.25], ["Sb", "4c", 0.25, 0.25, 0], ["O", "8f", 0.095, 0.091, 0.966], ["O", "8f", 0.188, 0.458, 0.678]]}}, "values": {"volume_Å3_per_atom": 13.19, "density_g_per_cm3": 8.28, "formation_energy_eV_per_atom": -1.489, "band_gap_eV": 2.69, "least_direct_gap_eV": 2.72, "magnetic_order": "none"}, "measured": ["Measured at 293 K: a = 12.029 Å, b = 4.878 Å, c = 5.452 Å and β = 105.29° (Acta Chemica Scandinavica, 1995; COD 1558107). The relaxed volume is 2.6% larger. In the measured cell, the relaxed fractional coordinates put every atom within 0.08 Å of its measured place."], "notes_on_the_results": {"notes": ["Relaxed BiSbO₄: space group C2/c, 12 atoms in the primitive cell, 13.19 Å³ per atom, 8.28 g/cm³", "Neighbours: Bi has 8 O (4 at 2.19 to 2.32 and 4 at 2.83 to 2.90 Å). Sb has 6 O (2 at 1.98 and 4 at 2.03 Å) [SbO₆ octahedron, angles 82 to 98°]. O1 has 1 Sb at 1.98 Å and 2 Bi at 2.19 and 2.32 Å. O2 has 2 Sb at 2.03 Å (132° apart) and 2 Bi at 2.83 and 2.90 Å. The shortest Bi–Sb distance is 3.65 Å, Bi–Bi 3.67 Å and Sb–Sb 3.71 Å.", "Formation energy: −1.489 eV per atom, from rhombohedral Bi (space group R-3m), rhombohedral Sb (space group R-3m) and O₂ molecules.", "Magnetism: no moments survive from a start with parallel spins.", "Band gap (optB86b-vdW): 2.69 eV, indirect, from Γ to the zone-boundary point k = (1, 0, 0). The least direct gap is 2.72 eV, at a point near k = (0.54, 0, 0.05). Spin–orbit coupling, which is left out, may narrow this gap. In our tests on 266 insulators with bismuth, pooled over methods from PBE and r²SCAN to hybrids and G₀W₀, it took 0.45 eV off the gap in the median, and up to 1.7. Here k is in the reciprocal axes of the conventional cell."]}, "run_times": {"this_calculation": ["VASP, optB86b-vdW single point, 2 runs (12 atoms): 59 s (36 k-points, spin-polarised, light settings) and 98 s (128 k-points) on 16 vCPUs (Intel Xeon).", "The learned potential PET-OMat, finite-difference Hessian to precondition DFT's relaxation (12 atoms): 11 s on 4 vCPUs (AMD EPYC).", "VASP, optB86b-vdW relaxation (12 atoms, 36 k-points, 4 steps): 2.9 min on 16 vCPUs (AMD EPYC).", "VASP, optB86b-vdW single point with band energies (12 atoms, 60 k-points, bands at 157 k-points): 4.0 min on 16 vCPUs (AMD EPYC).", "Together these used 2.5 vCPU-hours."]}}